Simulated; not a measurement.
{"formula": "Ag2In2TeSe3", "space_group": "C2", "property": "point defect", "of": {"defect": "In vacancy"}, "method": {"name": "HSE06 supercell at one k-point, with the atoms held where r²SCAN+rVV10 left them after a search in PBEsol, and corrected for its size", "program": "VASP 6.6.1, with our DFT code for the band gap and the permittivities, and pydefect 0.10.1 for the correction"}, "notes": ["At a charge of −1 or above, the vacancy's holes can bond the anions around it in many ways. So further starting structures brought those anions together, or moved one towards the empty site. The most promising new structures, if any, were also relaxed in r²SCAN+rVV10, and count where it finds them clearly lower. A still lower one isn't ruled out.", "Only the nearest neighbours are listed, so longer bonds may be left out.", "The remaining notes are on the crystal's structure and ground state.", "r²SCAN+rVV10 puts Cu's and Ag's filled d levels too high, so such a compound's gap is typically 0.6 to 1.1 eV too narrow, and can close."], "caution": "Some of these results are doubtful; see the notes after them.", "structure": {"cell": {"a": 13.485, "b": 6.165, "c": 6.248, "beta": 116.81}, "sites": [["Ag", "4c", 0.1331, 0, 0.8679], ["In", "4c", 0.1272, 0.5196, 0.3848], ["Te", "2a", 0, 0.2526, 0], ["Se", "2b", 0, 0.7603, 0.5], ["Se", "4c", 0.2507, 0.2659, 0.7412]], "relaxed_in": "r²SCAN+rVV10", "starting_structure": "a calculated one from the Open Quantum Materials Database"}, "values": {"host_band_gap_eV": 0.93, "stable_charges": [1, 0, -1], "further_charges_may_be_stable": true, "transition_levels": [{"charges": "+1/0", "above_valence_band_eV": null, "below_conduction_band_eV": null}, {"charges": "0/-1", "above_valence_band_eV": null, "below_conduction_band_eV": null}]}, "ground_state": {"method": "r²SCAN+rVV10", "program": "our DFT code", "energy_above_hull_meV_per_atom": 8, "magnetic_order": "none"}, "notes_on_the_results": {"notes": ["Charges from +1 to −3 were calculated, in a supercell of 48 atoms whose images lie 11.5 Å apart. There, at one mean-value k-point, away from Γ, VASP relaxed 36 defect structures with PBEsol, and then, with r²SCAN+rVV10, the best at each charge that the defect held. A relaxation stops, often at its first step in the second functional, once it is predicted to gain under 4 meV more in the first or 8 meV in the second, and that gain is counted. One that runs out of steps may have up to 50 meV left. The size correction (after Kumagai and Oba) uses a static permittivity of 10.2 to 10.9 by axis, from our DFT code's perturbation theory with r²SCAN. That functional gives this crystal a direct gap of only 0.44 eV, so the permittivity is a rough one, from a coarse k-mesh that avoids the points of high symmetry.", "VASP then ran HSE06 on five of the defect's structures and on the perfect cell, with the atoms held. Those are the states that were stable in r²SCAN or might become so, and the hybrid hasn't tested any other charge. The valence-band top is the perfect cell's highest level, moved by r²SCAN's step from its k-point to the true top, and the gap of 0.9 eV is HSE06's by our DFT code. These values leave out spin–orbit coupling, which narrows the ground state's gap by 0.08 eV.", "A carrier is widely spread in the hybrid. In so small a cell its exchange with itself and the size correction then make its level too deep, so that isn't settled. In our tests such acceptors came out 0.15 to 0.35 eV deeper than measured.", "As the Fermi level rises through the gap, the defect's charge goes from +1 to 0, then −1. (+1/0) isn't settled, and came out 0.10 eV above the valence-band top and 0.82 eV below the conduction-band bottom. (0/−1) isn't settled, and came out 0.28 eV above the valence-band top and 0.65 eV below the conduction-band bottom.", "Counting from the valence-band top, the study from r²SCAN+rVV10's energies, in the same gap, has (+1/−1) at 0.18 eV.", "At a charge of −1, one Te atom nearby moves 1.0 Å towards the site, and then has 1 Se at 2.64 Å, 1 Ag at 2.74 Å and 1 In at 2.84 Å. At a charge of 0, with one unpaired electron and 40% of the atoms' spin on two Se, its 3 nearest Se (at first 2.61 Å away) move by 0.2 to 0.6 Å inwards, and its nearest Te (at first 2.78 Å away) moves about 0.85 Å inwards, and one Se and one Te have formed a bond of 2.64 Å. At a charge of +1, one Te atom nearby moves 2.0 Å towards the site, and then has 2 Se at 2.64 Å and 1 In at 3.07 Å.", "At a charge of 0 a carrier has a wide orbital, which in so small a cell gains up to 0.09 eV too much by exchange with itself, so it may be bound that much less.", "The study in r²SCAN has these doubts, which the hybrid hasn't tested. With the Fermi level at the conduction-band bottom, Ag on In's site and a distant vacancy of Ag together cost 0.9 eV less, so there this vacancy may turn into such a pair."], "on_the_method": {"known_error": "This sort of defect wasn't checked systematically, but donors' levels deeper than 0.1 eV were 0.3 eV from measured ones on average, and anion vacancies' 0.5 eV."}}, "run_times": {"this_property": ["Our DFT code, r²SCAN single point, 2 runs (8 atoms): 10 s (36 k-points) and 22 s (180 k-points) on 4 vCPUs (AMD EPYC).", "Our DFT code, r²SCAN single point with band energies (8 atoms, 96 k-points, bands at 180 k-points): 14 s on 16 vCPUs (AMD EPYC).", "Our DFT code, r²SCAN single point with band energies, 3 runs (8 atoms, 96 k-points): from 13 s (bands at 6 k-points) to 16 s (bands at 15 k-points) on 4 vCPUs (AMD EPYC), summing to 43 s.", "Our DFT code, HSE06 single point with band energies (8 atoms, 75 k-points, bands at 1 k-point): 2.5 min on 16 vCPUs (AMD EPYC).", "Our DFT code, HSE06 single point (8 atoms, 75 k-points): 1.9 min on 16 vCPUs (AMD EPYC).", "Our DFT code, r²SCAN single point with band energies (8 atoms, 75 k-points, bands at 4 k-points): 13 s on 4 vCPUs (AMD EPYC).", "Our DFT code, r²SCAN DFPT permittivity and Born charges with their ground state (8 atoms, 32 k-points): 1.9 min on 16 vCPUs (AMD EPYC).", "Our DFT code, r²SCAN DFPT Γ-point phonons with their ground state (8 atoms, 32 k-points): 12 min on 16 vCPUs (AMD EPYC).", "pydefect, finite-size charge corrections, 45 runs: 2 to 3 s each on 4 vCPUs, summing to 96 s.", "Its runs, timed or not, include those on the perfect crystal, and the semilocal search for the defect's structures."]}}